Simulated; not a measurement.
{"formula": "Ti8Bi", "space_group": "I4/mmm", "property": "Bader charges", "method": {"name": "r²SCAN, with Bader's analysis of an all-electron density by linearised augmented plane waves (LAPW), on the structure that was relaxed by PAW", "program": "The DFT code, after a first analysis in the DFT code", "known_error": "LAPW is used since a first analysis by PAW showed a very flat density between the atoms. There a small change of the density can create, remove or multiply the electrons outside the atoms, and the DFT code warns that even a small error or strain can change an atom's charge by over 1 e. We give no figure for LAPW's own error, and these values are for one functional, one volume and one k-mesh, and for its default basis. A larger basis can still change or remove a faint maximum."}, "notes": ["Sites are numbered by element in the order of the structure's list, and are given only where an element's atoms differ by 0.05 e or more.", "A Bader charge is not an oxidation state: in a salt it's usually smaller, and in an alloy it also counts how the atoms share the space.", "Our own script averages the atoms' charges, and gives any maximum of the density on a bond between two like atoms of a non-metal or metalloid to those atoms.", "Electrons between the atoms, as in an electride, count as an atom's unless the density has a maximum there.", "The values leave out spin–orbit coupling."], "structure": {"cell": {"a": 9.209, "c": 3.829}, "sites": [["Ti", "8h", 0.3248, 0.3248, 0], ["Ti", "8i", 0.342, 0, 0], ["Bi", "2a", 0, 0, 0]], "relaxed_in": "r²SCAN", "starting_structure": "a calculated one from the Alexandria database"}, "values": {"mean_charges_e": {"Ti": 0.22, "Bi": -1.5}, "charges_of_unlike_sites_e": {"Ti1": 0.04, "Ti2": 0.39}, "mean_basin_volumes_Å3": {"Ti": 16.4, "Bi": 30.5}, "electrons_outside_the_atoms_per_formula_unit": 0.24}, "ground_state": {"method": "r²SCAN", "program": "dft", "energy_above_hull_meV_per_atom": 28, "magnetic_order": "none"}, "notes_on_the_results": {"notes": ["The density has maxima away from the nuclei, whose 0.24 electrons per formula unit belong to no atom.", "Those maxima are faint: on the way to a nearby nucleus the density falls by at most 0.42%. The charges of a formula unit's atoms add up to the electrons outside the atoms, and so depend on them too.", "No other run in this record confirms LAPW's figures."]}, "run_times": {"this_property": ["r²SCAN single point with Bader charges (9 atoms, 648 k-points): 55 s on 4 vCPUs (AMD EPYC).", "r²SCAN all-electron LAPW single point with Bader charges (9 atoms, 648 k-points): 3.0 min on 4 vCPUs (Intel Xeon).", "Together these used 16 vCPU-minutes."]}}